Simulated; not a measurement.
{"series": "Defects on a site of Pt in fcc Pt", "what_changes": "the guest", "about": "These values are gathered from the members' own records, and the series may have further members that aren't given here. A pair of members is compared in the methods that have both. The methods disagree on it if two put it in opposite orders, each by more than any stated margin, and it's otherwise too close to tell if one is within that margin. Signs are counted likewise. A percentage is null where the mean size is within the margin. Agreement between methods doesn't show that they're right.", "quantities": [{"quantity": "the relaxation volume, in Å³", "methods_and_checks": ["Plane-wave PAW DFT, from supercells' stresses, with each method on its own lattice. On about 4×4×4 k-points the main method (PBEsol, or RPBE in Fe, Co and Ni) missed 63 measured volumes of solutes and vacancies in elemental metals by just over 25% of their mean size on average, with every clear sign right, which narrowly fails a mark that was set beforehand. It was worst in iron and for both vacancies that were checked, whose contractions came out about twice the measured ones. No compound was checked. The series' departures from straight lines depend on the k-mesh, and are unsure."], "members": [{"member": "Ag on a site of Pt", "PBEsol": 1.0, "RPBE": 1.6}, {"member": "Al on a site of Pt", "PBEsol": -1.7, "RPBE": -2.0}, {"member": "Au on a site of Pt", "PBEsol": 1.8, "RPBE": 2.2}, {"member": "Be on a site of Pt", "PBEsol": -4.9, "RPBE": -5.5}, {"member": "Cd on a site of Pt", "PBEsol": 2.6, "RPBE": 3.4}, {"member": "Co on a site of Pt", "PBEsol": -3.5, "RPBE": -3.3}, {"member": "Cr on a site of Pt", "PBEsol": -2.7, "RPBE": -2.3}, {"member": "Cu on a site of Pt", "PBEsol": -3.2, "RPBE": -3.1}, {"member": "Fe on a site of Pt", "PBEsol": -2.6, "RPBE": -2.5}, {"member": "Ga on a site of Pt", "PBEsol": -1.1, "RPBE": -1.1}, {"member": "Ge on a site of Pt", "PBEsol": -0.4, "RPBE": -0.3}, {"member": "Hf on a site of Pt", "PBEsol": 3.5, "RPBE": 3.9}, {"member": "In on a site of Pt", "PBEsol": 3.5, "RPBE": 4.0}, {"member": "Ir on a site of Pt", "PBEsol": -1.0, "RPBE": -1.3}, {"member": "Li on a site of Pt", "PBEsol": -3.7, "RPBE": -3.7}, {"member": "Mg on a site of Pt", "PBEsol": -0.3, "RPBE": -0.2}, {"member": "Mn on a site of Pt", "PBEsol": -1.9, "RPBE": -1.4}, {"member": "Mo on a site of Pt", "PBEsol": -0.3, "RPBE": -0.6}, {"member": "Nb on a site of Pt", "PBEsol": 1.5, "RPBE": 1.3}, {"member": "Ni on a site of Pt", "PBEsol": -3.8, "RPBE": -3.7}, {"member": "P on a site of Pt", "PBEsol": 0.2, "RPBE": 1.0}, {"member": "Pd on a site of Pt", "PBEsol": -0.6, "RPBE": -0.4}, {"member": "Re on a site of Pt", "PBEsol": -0.9, "RPBE": -1.4}, {"member": "Rh on a site of Pt", "PBEsol": -1.5, "RPBE": -1.6}, {"member": "Ru on a site of Pt", "PBEsol": -1.7, "RPBE": -2.0}, {"member": "S on a site of Pt", "PBEsol": 2.0, "RPBE": 3.4}, {"member": "Sb on a site of Pt", "PBEsol": 4.6, "RPBE": 5.0}, {"member": "Sc on a site of Pt", "PBEsol": 1.8, "RPBE": 2.3}, {"member": "Si on a site of Pt", "PBEsol": -2.5, "RPBE": -3.0}, {"member": "Sn on a site of Pt", "PBEsol": 3.9, "RPBE": 4.3}, {"member": "Ta on a site of Pt", "PBEsol": 1.6, "RPBE": 1.5}, {"member": "Ti on a site of Pt", "PBEsol": -0.8, "RPBE": -0.8}, {"member": "W on a site of Pt", "PBEsol": 0.1, "RPBE": -0.3}, {"member": "Y on a site of Pt", "PBEsol": 7.0, "RPBE": 8.1}, {"member": "Zn on a site of Pt", "PBEsol": -1.8, "RPBE": -1.6}, {"member": "Zr on a site of Pt", "PBEsol": 4.0, "RPBE": 4.3}, {"member": "a vacancy of Pt", "PBEsol": -6.6, "RPBE": -6.9}, {"member": "vanadium on a site of Pt", "PBEsol": -2.5, "RPBE": -2.8}], "agreement": {"margin": 0.7, "RPBE against PBEsol": {"on_each_member's_sign": {"agree": 32, "disagree": 0, "too_close_to_tell": 6}, "on_each_pair's_order": {"agree": 579, "disagree": 0, "too_close_to_tell": 124}, "mean_difference": 0.142, "mean_absolute_difference_as_percent_of_the_mean_size": 15.5, "mean_absolute_difference_in_changes_between_members_as_percent_of_their_mean_size": 15.4}}}]}